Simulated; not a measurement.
{"formula": "MnTaO5", "space_group": "Pnma", "property": "band gap", "method": {"name": "HSE06, without phonons or spin–orbit coupling, but for the values that name the coupling", "program": "dft", "known_error": "In our tests on 44 magnetic insulators of 3d metals, HSE06 missed the measured gap, mostly an edge of absorption, by 0.7 eV on average, and was usually too wide."}, "notes": ["Excitations within a partly filled d shell can absorb light far below this gap.", "That is with the moments along c, and is only an estimate, since a magnet's band edges may be other states in the two methods.", "Coordinates of k are in the reciprocal axes of the conventional cell.", "The remaining notes are on the crystal's structure and ground state.", "r²SCAN+U can choose the wrong magnetic order, or give one to a crystal that really has none."], "values": {"band_gap_eV": 2.86, "gap_type": "indirect", "valence_top_at": "zone-boundary point k = (0, 0.5, 0)", "conduction_bottom_at": "zone-boundary point k = (0, 0.5, 0.5)", "least_direct_gap_eV": 2.89, "least_direct_gap_at": "zone-boundary point k = (0, 0.5, 0.5)", "band_gap_with_spin_orbit_eV": 2.84, "sizes_of_the_largest_moments_within_atomic_spheres_μB": {"Mn": 1.45}}, "structure": {"cell": {"a": 11.726, "b": 5.525, "c": 6.895}, "sites": [["Mn", "4c", 0.1551, 0.25, 0.4708], ["Ta", "4c", 0.4421, 0.25, 0.6613], ["O", "4a", 0, 0, 0], ["O", "4c", 0.0832, 0.25, 0.683], ["O", "4c", 0.2956, 0.25, 0.5239], ["O", "8d", 0.123, 0.5005, 0.3485]], "relaxed_in": "r²SCAN+U (U = 1.7 eV on Mn)", "starting_structure": "a guess, made by putting other elements into another crystal's structure, and relaxing or resizing it with learned potentials"}, "ground_state": {"method": "r²SCAN+U", "program": "dft", "energy_above_hull_meV_per_atom": 223, "band_gap_eV": 1.65, "band_gap_with_spin_orbit_eV": 1.63, "magnetic_order": "antiferromagnetic"}, "notes_on_the_results": {"notes": ["The gap with spin–orbit coupling is HSE06's, less the 0.02 eV that the coupling takes from the gap in r²SCAN+U on this structure."]}, "run_times": {"this_property": ["HSE06 single point with band energies (28 atoms, 18 k-points, bands at 8 k-points, spin-polarised): 91 s on 16 vCPUs (AMD EPYC)."]}}